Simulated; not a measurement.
{"formula": "SrSnSb", "space_group": "Cmcm", "property": "plasma frequency and Fermi velocity", "method": {"name": "r²SCAN+rVV10", "program": "The DFT code and BoltzTraP2 26.3.1", "known_error": "In our tests on 28 metals, its plasma frequencies missed the measured ones by 13% in the median and were mostly too high, most of all in the magnets Fe and FeSn, at 1.7 and 2.6 times the measured."}, "notes": ["BoltzTraP2 interpolated the bands from 3312 irreducible k-points. The sums over the Fermi surface are at 300 K, without spin–orbit coupling. The plasma frequency is Drude's, unscreened. All electrons are taken to have one mean free path λ, which isn't calculated. Correlations that make electrons heavier are left out."], "caution": "The crystal's structure or ground state is in some doubt; see the notes after the results.", "structure": {"cell": {"a": 4.185, "b": 17.668, "c": 5.517}, "sites": [["Sr", "4c", 0, 0.1655, 0.25], ["Sn", "4c", 0, 0.9693, 0.25], ["Sb", "4c", 0, 0.353, 0.25]], "relaxed_in": "r²SCAN+rVV10", "starting_structure": "a calculated one from the Alexandria database"}, "values": {"plasma_frequency_eV": 3.42, "rms_fermi_velocity_1e5_m_per_s": 4.87, "resistivity_times_mean_free_path_1e-16_ohm_m2": 24.8, "lowest_plasma_frequency_eV": 2.66, "highest_plasma_frequency_eV": 4.34, "resistivity_times_mean_free_path_along_best_axis_1e-16_ohm_m2": 19.4, "resistivity_times_mean_free_path_along_worst_axis_1e-16_ohm_m2": 33.5}, "ground_state": {"method": "r²SCAN+rVV10", "program": "dft", "energy_above_hull_meV_per_atom": 118, "magnetic_order": "none"}, "notes_on_the_results": {"notes": ["The plasma frequency is 4.34 eV along c, 3.05 along a and 2.66 along b, with a root mean square of 3.42. On their own k-mesh, these sums have 0.64 states per eV and atom at the Fermi level.", "The resistivity times λ is 19.4 × 10⁻¹⁶ Ω m² along c, 25.2 along a and 33.5 along b, with a harmonic mean of 24.8.", "The remaining notes are on the crystal's structure and ground state.", "Another structure of this formula, one built by analogy with a form of SrSnP, in space group P4/nmm, lies 50 meV per atom below the crystal."]}, "run_times": {"this_property": ["r²SCAN+rVV10 single point with band energies, 9 runs (6 atoms, 240 k-points): from 7 s (bands at 186 k-points) to 69 s (bands at 3,312 k-points) on 16 vCPUs (Intel Xeon), summing to 3.0 min.", "BoltzTraP2, band interpolation and Boltzmann transport, 4 runs (6 atoms, 3 bands): from 3 s (96 irreducible k-points) to 8 s (1,210 irreducible k-points) on 4 vCPUs (AMD EPYC), summing to 19 s.", "BoltzTraP2, band interpolation and Boltzmann transport (6 atoms, 3 bands, 3,312 irreducible k-points): 33 s on 32 vCPUs (AMD EPYC).", "Together these used 68 vCPU-minutes."]}}